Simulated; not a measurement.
{"formula": "Fe2GaAl", "space_group": "I4/mmm", "property": "magnetocrystalline anisotropy and orbital moments", "method": {"name": "r²SCAN with spin–orbit coupling, in the projected form, by second variation, summed by tetrahedra", "program": "dft", "known_error": "On 20 ferromagnetic metals in our tests, given their measured structures and orders, it had the measured easy direction for 16 and the anisotropy constant within a factor of two for 10, but another order can reverse its sign. r²SCAN has no unique form for spins that can tilt. On 60 random magnets with small cells, in the DFT code but with smearing, older PAW data and coarser k-meshes, the spin–orbit part in its multicollinear form, which we trust less, differed from the projected form's by a median of 21%, and had the other sign for 6. In the projected form, second variation came within 10% of self-consistent runs for 56 of the 58 of those that had both."}, "notes": ["These values belong to the calculated collinear order, which may well not be the real one, and another order would have others.", "The remaining notes are on the crystal's structure and ground state.", "r²SCAN puts the magnetic metals Cr, Fe and Co too low in energy beside many of their compounds, so one that has been made can seem unstable, most of all where that element is among its competing phases.", "r²SCAN can give a metal moments that are too large, or that the real one lacks, and can choose the wrong order."], "values": {"anisotropy_constant_MJ_per_m3": 0.016, "anisotropy_energy_meV_per_magnetic_atom": 0.0025, "easy_axis": "c", "direction_is_clear_of_the_k_point_error": false, "orbital_moments_μB": {"spins along c": {"Fe": 0.056}, "spins along a": {"Fe": 0.059}}}, "structure": {"cell": {"a": 4.397, "c": 5.322}, "sites": [["Fe", "4d", 0, 0.5, 0.25], ["Ga", "2a", 0, 0, 0], ["Al", "2b", 0, 0, 0.5]], "relaxed_in": "r²SCAN", "starting_structure": "a calculated one from the Alexandria database"}, "ground_state": {"method": "r²SCAN", "program": "dft", "energy_above_hull_meV_per_atom": 80, "magnetic_order": "antiferromagnetic"}, "notes_on_the_results": {"notes": ["In the calculated order, spins are parallel out to 2.66 Å, and opposed in all of the Fe–Fe pairs at 3.11 Å and in all at 4.09 Å. The real crystal's pattern can be another.", "Spin–orbit coupling is added to the collinear state by second variation. In r²SCAN the spin moments within atomic spheres are Fe ±2.46 μB.", "The easy axis comes out as c. Spins at right angles to it, along a, cost 0.0025 meV per magnetic atom more, so K = 0.0157 MJ/m³, to within about 0.0109 from the k-points and how they are summed. K is too near its error, so which direction is easier isn't settled.", "In meV per magnetic atom, the energy along a less that along c is made of −0.052 from spin–orbit coupling in second variation with smearing, +0.000 from removing the smearing and +0.054 from the dipolar fields between the atoms (without a sample's shape). Half the change in each element's spin–orbit energy is Fe −0.085, Ga +0.029, Al +0.003. That splits what two elements cause together equally between them, and would add up to the first part if second order were exact.", "Orbital moments are means over a site's atoms, projected on orthogonalised (Löwdin) atomic orbitals, in second variation, and positive where parallel to the atom's spin.", "The dipolar part is summed over the spin density of the run without spin–orbit coupling. It leaves out each atom's field on itself, taking an atom to be all the points that lie nearest to it. With touching spheres as the atoms, it would be +0.050 meV per magnetic atom, in place of +0.054.", "In its projected form, r²SCAN sees the spin density only along the direction that is being tested, so a tilt of the spins away from that direction has no exchange field.", "The finest k-mesh has 3,456 points. The directions' energies are summed on it by tetrahedra, which have no smearing but converge more slowly with the k-mesh. The density, the spin and orbital moments and the elements' shares have a Gaussian smearing of 0.1 eV. The PAW data and the cutoff, of 561 eV, are the defaults of the DFT code.", "The anisotropy is for 0 K, and includes the dipolar energy. We haven't tested the orbital moments against measurements. The anisotropy belongs to the distorted crystal, and can be quite different in space group Fm-3m, with which the relaxation began.", "The remaining notes are on the crystal's structure and ground state.", "The crystal's relaxation began in space group Fm-3m with 4 atoms in the primitive cell, and didn't keep that symmetry."]}, "run_times": {"this_property": ["r²SCAN single point (8 atoms, 432 k-points, spin-polarised): 6 s on 4 vCPUs (Intel Xeon).", "NumPy and SciPy, dipolar sum over the spin density: 2 s on 4 vCPUs (Intel Xeon).", "r²SCAN single point with force-theorem magnetic anisotropy, continued from the converged state (8 atoms, 432 k-points, 3,456-point k-mesh for the non-self-consistent bands, spin-polarised): 83 s on 4 vCPUs (Intel Xeon).", "Together these used 6.1 vCPU-minutes."]}}